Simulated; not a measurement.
{"formula": "CuTiPSe5", "space_group": "P-1", "property": "point defect", "of": {"defect": "Nb on Ti's site", "site": ["Ti", "2i", 0.2256, 0.4997, 0.4998]}, "method": {"name": "HSE06 supercell at one k-point, with the atoms held where r²SCAN+rVV10 left them after a search in PBEsol, and corrected for its size", "program": "VASP 6.6.1, with our DFT code for the band gap and the permittivities, and pydefect 0.10.1 for the correction"}, "notes": ["Charges from +1 to −1 were calculated, in a supercell of 96 atoms whose images lie 11.4 Å apart. There, at one mean-value k-point, away from Γ, VASP relaxed eleven defect structures with PBEsol, and then, with r²SCAN+rVV10, the best at each charge that the defect held. A relaxation stops, often at its first step in the second functional, once it is predicted to gain under 4 meV more in the first or 8 meV in the second, and that gain is counted. One that runs out of steps may have up to 50 meV left. The size correction (after Kumagai and Oba) uses a static permittivity of 6.7 to 19.0 by axis, from our DFT code's perturbation theory with r²SCAN. That functional gives this crystal a direct gap of only 0.40 eV, so the permittivity is a rough one, from a coarse k-mesh that avoids the points of high symmetry. Of two sites it is on the one that is lowest at a charge of +1, by 0.02 eV in PBEsol. Its other charges were started only there, and on another site its levels may differ.", "Only the nearest neighbours are listed, so longer bonds may be left out.", "The remaining notes are on the crystal's structure and ground state.", "r²SCAN+rVV10 puts Cu's and Ag's filled d levels too high, so such a compound's gap is typically 0.6 to 1.1 eV too narrow, and can close."], "caution": "Some of these results are doubtful; see the notes after them.", "structure": {"cell": {"a": 7.29, "b": 7.202, "c": 15.276, "alpha": 78.32, "beta": 89.96, "gamma": 76.75}, "sites": [["Cu", "2i", 0.0355, 0.3471, 0.3714], ["Cu", "2i", 0.447, 0.732, 0.8628], ["Ti", "2i", 0.2256, 0.4997, 0.4998], ["Ti", "2i", 0.2727, 0.5028, 0.9999], ["P", "2i", 0.0649, 0.2148, 0.1554], ["P", "2i", 0.4636, 0.6578, 0.6478], ["Se", "2i", 0.0088, 0.4596, 0.8848], ["Se", "2i", 0.0616, 0.2289, 0.529], ["Se", "2i", 0.0925, 0.0806, 0.2943], ["Se", "2i", 0.1534, 0.8667, 0.9257], ["Se", "2i", 0.2516, 0.5549, 0.3283], ["Se", "2i", 0.275, 0.4438, 0.6717], ["Se", "2i", 0.3191, 0.1395, 0.0716], ["Se", "2i", 0.4122, 0.8996, 0.7113], ["Se", "2i", 0.4393, 0.7597, 0.4997], ["Se", "2i", 0.4754, 0.612, 0.1003]], "relaxed_in": "r²SCAN+rVV10", "starting_structure": "a guess, made by putting other elements into another crystal's structure, and relaxing or resizing it with learned potentials"}, "values": {"host_band_gap_eV": 0.93, "stable_charges": [1, 0], "transition_levels": [{"charges": "+1/0", "above_valence_band_eV": 0.03, "below_conduction_band_eV": 0.9}]}, "ground_state": {"method": "r²SCAN+rVV10", "program": "our DFT code", "energy_above_hull_meV_per_atom": 0, "magnetic_order": "none"}, "notes_on_the_results": {"notes": ["VASP then ran HSE06 on three of the defect's structures and on the perfect cell, with the atoms held. Those are the states that were stable in r²SCAN or might become so, with any other spin that lay lowest in PBEsol but that neither of the two could hold, and the hybrid hasn't tested any other charge. The valence-band top is the perfect cell's highest level, moved by r²SCAN's step from its k-point to the true top, and the gap of 0.9 eV is HSE06's by our DFT code.", "As the Fermi level rises through the gap, the defect's charge goes from +1 to 0. (+1/0) lies 0.03 eV above the valence-band top and 0.90 eV below the conduction-band bottom. No negative state was found to be stable in the gap (though the crossing (0/−1) lies only 0.23 eV inside the conduction band).", "Counting from the valence-band top, the study from r²SCAN+rVV10's energies, in the same gap, has (+1/0) at 0.14 eV.", "At a charge of +1, it has 6 Se at 2.50 to 2.76 Å and 2 Cu at 2.88 Å, where Ti had 6 Se at 2.48 to 2.71 Å and 2 Cu at 2.93 Å. At a charge of 0, with one unpaired electron and 85% of the atoms' spin on one Ti and one Nb, it has 6 Se at 2.51 to 2.83 Å and 2 Cu at 2.86 Å, where Ti had 6 Se at 2.48 to 2.71 Å and 2 Cu at 2.93 Å.", "At a charge of −1, HSE06 leaves a force of 0.8 eV/Å, net of any in the perfect cell, on an atom of a localised state that misses being stable by 0.23 eV, so that state might gain up to some tenths of an eV by relaxing.", "Where Nb has a partly filled d or f shell, its levels are less sure, since its structures and spins come from semilocal functionals, and a hybrid too can misplace such a shell. Not every starting structure settled in the search for a distortion that traps an electron at a charge of +1, so a lower state at a charge of 0 may have been missed.", "The level (+1/0) lies so near the valence-band top that the charge +1 may not be stable."], "on_the_method": {"known_error": "Twenty donors' levels were 0.13 eV from measured ones on average, but the eight deeper than 0.1 eV were 0.3 off and the worst 1.2."}}, "run_times": {"this_property": ["Our DFT code, r²SCAN single point, 2 runs (32 atoms): 12 s (16 k-points) and 31 s (60 k-points) on 16 vCPUs (AMD EPYC).", "Our DFT code, r²SCAN single point with band energies, 3 runs (32 atoms): from 21 s (24 k-points, bands at 4 k-points) to 87 s (36 k-points, bands at 134 k-points) on 16 vCPUs, summing to 2.4 min.", "Our DFT code, HSE06 single point with band energies (32 atoms, 12 k-points, bands at 2 k-points): 5.8 min on 32 vCPUs (Intel Xeon).", "Our DFT code, HSE06 single point (32 atoms, 12 k-points): 4.2 min on 32 vCPUs (Intel Xeon).", "Our DFT code, r²SCAN DFPT permittivity and Born charges with their ground state (32 atoms, 12 k-points): 32 min on 16 vCPUs (AMD EPYC).", "Our DFT code, r²SCAN DFPT Γ-point phonons with their ground state (32 atoms, 12 k-points): 2.6 min on 16 vCPUs (AMD EPYC).", "pydefect, finite-size charge corrections, 13 runs: 2 to 3 s each on 4 vCPUs, summing to 27 s.", "Its runs, timed or not, include those on the perfect crystal, and the semilocal search for the defect's structures."]}}